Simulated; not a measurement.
{"formula": "Ta0.733V0.267Ru", "space_group": "P4/mmm", "property": "random alloy", "of": {"alloy": "Ta1-xVxRu", "x": 0.267}, "method": {"name": "r²SCAN on a special quasirandom cell of 60 atoms, at 0 K and without the entropy of mixing", "program": "The DFT code, and icet 4.0 for the arrangement", "known_error": "We have no test on such alloys, and in our tests on eight alloys of two metals, the mixing energy missed the measured or fitted one by 17 meV per atom on average, and by 48 in Cu–Au."}, "notes": ["Those differ slightly, which adds to the error of any difference between the runs, and can by itself fail a check.", "The cell's spins were started in the ferromagnetic order that was found for VRu. No other start was tried, so a lower state may exist, and a real alloy's spins may be disordered. The mixing energy is taken from each end member's own lowest state, which for TaRu has no moments.", "In our tests on metals, r²SCAN made strong magnets' moments 14% too large on average, and gave moments to many that have no magnetic order, which can also shift a mixing energy.", "The formation energy is relative to bcc Ta, bcc V and hcp Ru.", "Our list of phases has no other structure of this formula, so none was compared."], "caution": "Some of these results are doubtful; see the notes after them.", "values": {"mixing_energy_meV_per_atom": -37.4, "interaction_parameter_eV_per_shared_site": -0.383, "formation_energy_eV_per_atom": -0.379, "net_spin_moment_μB_per_atom": 0.04, "mean_sizes_of_spin_moments_in_atomic_spheres_μB": {"V": 0.33}, "density_g_per_cm3": 13.54, "volume_Å3_per_atom": 15.17, "volume_above_vegards_law_percent": 0.4}, "structure": {"cell": {"a": 3.017, "c": 3.333}, "sites": [[{"Ta": 0.733, "V": 0.267}, "1a", 0, 0, 0], ["Ru", "1d", 0.5, 0.5, 0.5]], "relaxed_in": "r²SCAN", "starting_structure": "one between the relaxed TaRu and VRu, both begun in the structure of TaRu, which is a measured one from the Crystallography Open Database"}, "ground_state": {"method": "r²SCAN", "program": "dft", "energy_above_hull_meV_per_atom": 32}, "notes_on_the_results": {"notes": ["By a learned potential, TaRu would distort in this structure and gain 46 meV per atom. Its energy and volume leave that out, while the alloy's cell was free to distort, so the mixing energy may be too low, and the departure from Vegard's law may be the distortion's.", "By a learned potential, VRu would distort in this structure and gain 27 meV per atom. Its energy and volume leave that out, while the alloy's cell was free to distort, so the mixing energy may be too low, and the departure from Vegard's law may be the distortion's.", "Among measured and predicted phases the hull is of TaRu (P2/m), Ta3Ru5 (Pbam) and V2Ru (I4/mmm), and lies 69 meV per atom below the end members in this structure, from which the mixing energy is taken.", "The mixing energy takes the end members on the cell's own k-points, and would be −37.9 meV per atom with them on their usual meshes. In our tests on small cells of metals, the k-points left errors of up to 4 meV per atom in the mixing energy.", "The structure is the supercell's average, in TaRu's symmetry, and the atoms lie up to 0.40 Å from its sites. A learned potential took the relaxation's first steps, and DFT finished it."]}, "run_times": {"this_property": ["r²SCAN single point, 23 runs: from 4 s (2 atoms, 1,600 k-points, light settings) to 33 s (2 atoms, 3,600 k-points) on 4 vCPUs, summing to 3.5 min.", "r²SCAN single point (60 atoms, 120 k-points, spin-polarised): 7.1 min on 32 vCPUs (AMD EPYC).", "r²SCAN single point (2 atoms, 3,600 k-points, spin-polarised): 23 s on 16 vCPUs (AMD EPYC).", "r²SCAN relaxation, 7 runs (2 atoms): from 7 s (1,296 k-points, spin-polarised, 2 steps) to 24 s (3,168 k-points, spin-polarised, 7 steps) on 4 vCPUs, summing to 1.8 min.", "r²SCAN relaxation, 3 runs (spin-polarised): from 11 s (2 atoms, 7,680 k-points, 5 steps) to 15 min (60 atoms, 48 k-points, 7 steps) on 16 vCPUs (AMD EPYC), summing to 16 min.", "r²SCAN single point with band energies, 2 runs (2 atoms): 6 s (1,296 k-points, bands at 558 k-points) and 24 s (7,680 k-points, bands at 637 k-points, spin-polarised) on 4 vCPUs (Intel Xeon).", "r²SCAN single point with density of states (2 atoms, 5,324 k-points): 11 s on 4 vCPUs (Intel Xeon 6975P-C).", "r²SCAN+SOC single point with density of states (2 atoms, 5,324 k-points): 30 s on 4 vCPUs (Intel Xeon Platinum 8488C).", "The learned potential PET-OMat, first guess at the structure, which DFT may not use (2 atoms): 10 s on 4 vCPUs (AMD EPYC).", "r²SCAN single point, 3 runs (4 atoms, spin-polarised, light settings): from 9 s to 36 s (both of those: 1,008 k-points) on 4 vCPUs, summing to 60 s.", "r²SCAN single point (8 atoms, 500 k-points, spin-polarised, light settings): 14 s on 16 vCPUs (AMD EPYC).", "r²SCAN relaxation, with its SCF unconverged (4 atoms, 700 k-points, spin-polarised, 11 steps): 2.1 min on 16 vCPUs (AMD EPYC).", "r²SCAN relaxation (4 atoms, 700 k-points, spin-polarised, 9 steps): 3.2 min on 16 vCPUs (AMD EPYC).", "The learned potential PET-OMat, relaxations of the shaken end members, with the choice of their supercell (60 atoms): 69 s on 4 vCPUs (AMD EPYC).", "icet and the learned potential PET-OMat, search for a special quasirandom structure, and its relaxation to start DFT from (60 atoms): 35 s on 4 vCPUs (AMD EPYC).", "r²SCAN relaxation, unconverged (60 atoms, 48 k-points, spin-polarised, 6 steps): 22 min on 16 vCPUs (AMD EPYC).", "Together these used 16 vCPU-hours.", "Of these, the runs added for a random alloy's supercell (methods run: r²SCAN, a learned potential) used 16 vCPU-hours.", "A calculation may also rest on runs that weren't added for it.", "Its runs, timed or not, include those on its pure end members."]}}